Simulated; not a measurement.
{"formula": "Zr5CoPb3", "space_group": "P6_3/mcm", "property": "pair of antisites", "of": {"defect": "Co and Pb on each other's sites", "charge": 0}, "method": {"name": "r²SCAN supercell, relaxed in a fixed cell", "program": "dft", "known_error": "It wasn't checked against measurement; in our tests larger cells changed it by up to 0.52 eV, and may change it by more where the two atoms aren't neighbours or leave their sites."}, "notes": ["Two nearby atoms of unlike elements, from among Co, Pb and Zr, were exchanged in a ferromagnetic supercell of 54 atoms that repeats every 10.6 Å, and all atoms were relaxed in the fixed cell.", "An element's sites are numbered in the order in which the structure lists them.", "The values leave out spin–orbit coupling.", "The remaining notes are on the crystal's structure and ground state.", "r²SCAN can give a metal moments that are too large, or that the real one lacks, and can choose the wrong order."], "values": {"energy_to_exchange_two_nearby_atoms_eV": 1.91}, "structure": {"cell": {"a": 8.772, "c": 5.904}, "sites": [["Zr", "4d", "1/3", "2/3", 0], ["Zr", "6g", 0.2448, 0, 0.25], ["Co", "2b", 0, 0, 0], ["Pb", "6g", 0.6054, 0, 0.25]], "relaxed_in": "r²SCAN", "starting_structure": "a calculated one from the Open Quantum Materials Database"}, "ground_state": {"method": "r²SCAN", "program": "dft", "energy_above_hull_meV_per_atom": 0, "magnetic_order": "ferromagnetic"}, "notes_on_the_results": {"notes": ["The cheapest pair that stays exchanged is Co–Pb (3.76 Å), whose exchange takes 1.91 eV.", "The mean distance to the atoms that were nearest to each site goes from 2.61 to 2.84 Å with Pb on Co's site (6 Zr) and from 3.11 to 2.98 Å with Co on Pb's site (9 Zr, which end at 2.68 to 3.60 Å). Those atoms are each site's nearest before the swap, and needn't be so afterwards. The distances that shorten by 0.4 Å or more, to under 3.6 Å, are 2 Co–Zr from 3.20 to 2.73 Å.", "The exchanged atoms' moments: Co −1.7 μB, against +1.4 on its own site. Each is counted in a sphere whose size follows the atom's shortest bond, so part of a change can come from that. It changes the crystal's net moment by +0.76 μB.", "One Zr lies 7.7 Å away, about as far as the supercell reaches, yet its bond to one Co, which is 5.5 Å from the defect, goes from 2.61 to 2.71 Å. So the distortion may be that of the defect and its copies together, and a lone one's may differ. A learned potential (PET-OMat) gave DFT its first guesses, and found no other low minimum by pushing the atoms around this pair, leaving aside any in which it goes back. Also relaxed: Pb–Zr1 (3.07 Å), 0.63 eV higher; Pb–Zr2 (3.03 Å), 1.30 eV higher; Pb–Zr2 (3.16 Å), 1.38 eV higher; Co–Zr2 (4.92 Å), 1.78 eV higher. Part of that comparison is only on the relaxation's coarser k-points. Co–Zr2 (2.61 Å) doesn't count, since on relaxing one of the two atoms goes back to its own site. Co–Zr2 (4.92 Å), which is much dearer, fails a check, so its own energy is unsure. One Co lies 5.9 Å away, about as far as the supercell reaches, yet its bond to one Co, which is 4.9 Å from the defect, goes from 2.95 to 2.44 Å. So the distortion may be that of the defect and its copies together, and a lone one's may differ. Further pairs were relaxed only with that potential, which puts Pb–Zr2 (3.23 Å) and Co–Zr1 (5.06 Å) higher, though it can misrank them."]}, "run_times": {"this_property": ["The learned potential PET-OMat, relaxations of a supercell with an antisite pair, 2 runs (54 atoms): 24 s (1 defect position) and 31 s (7 defect positions) on 16 vCPUs (AMD EPYC).", "r²SCAN relaxation in a fixed cell, 9 runs (54 atoms, 3×3×3 k-mesh, spin-polarised): from 2.7 min (6 steps) to 12 min (27 steps) on 16 vCPUs (AMD EPYC), summing to 42 min.", "r²SCAN single point, 16 runs (spin-polarised): from 28 s (18 atoms, 384 k-points) to 6.6 min (54 atoms, 128 k-points) on 16 vCPUs (AMD EPYC), summing to 42 min.", "r²SCAN single point (18 atoms, 81 k-points, spin-polarised): 20 s on 4 vCPUs (AMD EPYC).", "Together these used 23 vCPU-hours.", "Its runs, timed or not, include those on the perfect crystal."]}}